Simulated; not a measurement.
{"formula": "BiTa7O19", "space_group": "P-6c2", "property": "pair of antisites", "of": {"defect": "Bi and Ta on each other's sites", "charge": 0}, "method": {"name": "r²SCAN supercell, relaxed in a fixed cell", "program": "dft", "known_error": "It wasn't checked against measurement; in seven tests a larger cell changed it by up to 0.34 eV, and may change it by more where the two atoms aren't neighbours or leave their sites."}, "notes": ["Two nearby atoms of unlike elements, from among Bi and Ta, were exchanged in a supercell of 162 atoms that repeats every 10.8 Å, and all atoms were relaxed in the fixed cell.", "Only the neutral defect was calculated, though in a crystal with a gap a charged one may cost less.", "An element's sites are numbered in the order in which the structure lists them.", "The values leave out spin–orbit coupling.", "The remaining notes are on the crystal's structure and ground state.", "With spin–orbit coupling a gap in r²SCAN is usually too narrow, so it needn't be nearer the real one than the gap without."], "caution": "The crystal's structure or ground state is in some doubt; see the notes after the results.", "structure": {"cell": {"a": 6.226, "c": 20.055}, "sites": [["Bi", "2a", 0, 0, 0], ["Ta", "2c", "1/3", "2/3", 0], ["Ta", "12l", 0.0266, 0.3341, 0.1564], ["O", "4g", 0, 0, 0.134], ["O", "4h", "1/3", "2/3", 0.1669], ["O", "6k", 0.0437, 0.2922, 0.25], ["O", "12l", 0.0991, 0.3832, 0.0571], ["O", "12l", 0.4209, 0.0875, 0.6537]], "relaxed_in": "r²SCAN", "starting_structure": "a measured one from the Crystallography Open Database"}, "values": {"energy_to_exchange_two_nearby_atoms_eV": 2.05}, "ground_state": {"method": "r²SCAN", "program": "dft", "energy_above_hull_meV_per_atom": 0, "magnetic_order": "none"}, "notes_on_the_results": {"notes": ["The cheapest pair is Bi–Ta1 (3.59 Å), whose exchange takes 2.05 eV.", "The mean distance to the atoms that were nearest to each site goes from 2.50 to 2.31 Å with Ta on Bi's site (8 O, which end at 1.89 to 3.12 Å) and from 1.99 to 2.39 Å with Bi on Ta1's site (6 O, which end at 2.22 to 2.64 Å). The distances that shorten by 0.4 Å or more, to under 3.6 Å, are 2 O–Ta from 2.43 to 1.89 Å, 2 Bi–O from 3.35 to 2.78 Å, 4 O–O from 3.71 to 2.86 Å, 4 O–O from 3.75 to 3.08 Å and 1 O–O from 3.78 to 3.36 Å. Besides, 2 O move by 0.8 Å.", "The crystal's gap in r²SCAN is 3.57 eV, and the swap leaves 2.0 electrons in it, about 0.4 eV above the valence band.", "A learned potential (PET-OMat) gave DFT its first guess, and found no other low minimum by pushing the atoms around this pair, leaving aside any in which it goes back. A further pair was relaxed only with that potential, which puts Bi–Ta2 (3.72 Å) higher, though it can misrank them.", "The remaining notes are on the crystal's structure and ground state.", "The ground state's band edges weren't searched for again with spin–orbit coupling, so its gap with that may be too wide.", "Without spin–orbit coupling, a wide gap in r²SCAN of an oxide of Bi is typically within about 10% of the measured edge of absorption."]}, "run_times": {"this_property": ["Choice of a supercell: 1 s on 16 vCPUs (Intel Xeon).", "The learned potential PET-OMat, relaxations of a supercell with an antisite pair (162 atoms, 2 defect positions): 2.9 min on 16 vCPUs (Intel Xeon).", "r²SCAN relaxation in a fixed cell, 2 runs (162 atoms, 4 k-points): 64 s (8 steps) and 1.9 min (10 steps) on 16 vCPUs (AMD EPYC).", "r²SCAN single point, 4 runs: from 28 s (54 atoms, 54 k-points) to 2.7 min (162 atoms, 18 k-points) on 16 vCPUs, summing to 7.4 min.", "r²SCAN single point (54 atoms, 12 k-points): 24 s on 4 vCPUs (AMD EPYC).", "Together these used 3.6 vCPU-hours.", "Its runs, timed or not, include those on the perfect crystal."]}}